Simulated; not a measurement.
{"formula": "PuGeF6", "space_group": "R-3m", "property": "electric field gradients and quadrupole couplings", "method": {"name": "r²SCAN+U (U = 1 eV on Pu)", "program": "dft", "known_error": "In our tests on 74 crystals, none a known magnet or with a U, 83 quadrupole couplings lay typically 10% from the measured ones, but small ones can be far off, and in four salts with nearly degenerate d orbitals Fe's Mössbauer splittings were mostly 1.6 to 3 times too large."}, "notes": ["The gradients are for atoms at rest. Vzz is the tensor's principal value of largest size. A coupling is the size of eQVzz/h, for the isotope's tabulated quadrupole moment Q (Stone, IAEA, INDC(NDS)-0833, 2021).", "Spin–orbit coupling is left out, which can move the gradients at and beside Pu. In our tests it moved some heavy elements' by next to nothing, and Bi's in Bi₂Se₃ by over half.", "The gradients are those of the magnetic state, whose order, uneven filling of the orbitals or slight distortion can give a site a gradient or an asymmetry that the structure's symmetry forbids. Where it makes a site's atoms differ, the largest is given. An NQR line leaves out the hyperfine field of that order, which would split it.", "The remaining notes are on the crystal's structure and ground state.", "r²SCAN+U can choose the wrong magnetic order, or give one to a crystal that really has none."], "caution": "The crystal's structure or ground state is in some doubt; see the notes after the results.", "structure": {"cell": {"a": 6.092, "c": 15.638}, "sites": [["Pu", "3a", 0, 0, 0], ["Ge", "3b", 0, 0, 0.5], ["F", "18h", 0.1639, 0.8361, 0.084]], "relaxed_in": "r²SCAN+U (U = 1 eV on Pu)", "starting_structure": "a calculated one from the Alexandria database"}, "values": {"sites": {"Pu": {"Vzz_1e21_V_per_m2": null}, "Ge": {"Vzz_1e21_V_per_m2": -0.117, "asymmetry": 0.0, "Vzz_axis": "along c", "isotope": "73Ge", "quadrupole_coupling_size_MHz": 0.553, "highest_NQR_line_MHz": 0.092}, "F": {"Vzz_1e21_V_per_m2": 8.0, "asymmetry": 0.04}}}, "ground_state": {"method": "r²SCAN+U", "program": "dft", "energy_above_hull_meV_per_atom": 256, "magnetic_order": "antiferromagnetic"}, "notes_on_the_results": {"notes": ["In 10²¹ V/m², Vzz comes out as −36.4 (asymmetry 0.00) at Pu. That isn't given as a value, since the f shell may be partly filled, and this calculation can't be relied on for which of its orbitals are filled.", "By Löwdin's projections, Ge's p orbital along the axis of Vzz holds 0.32 electrons, and the two across it 0.32 each on average. These counts move charge from anions to cations, so they compare only between sites with like neighbours, and to about 0.03 electron. In our tests an imbalance of under 0.2 electron followed the gradient poorly.", "The remaining notes are on the crystal's structure and ground state.", "The crystal's relaxation began in space group Fm-3m with 8 atoms in the primitive cell, and didn't keep that symmetry.", "The ground state's moments on plutonium are the spins alone, without the orbital moments that spin–orbit coupling brings. The real moments on plutonium, and their order, may be quite different, or they may vanish.", "The electrons with a U may settle in several states, and this is the lowest that a search found in this cell. An order of f orbitals can distort a crystal far more here than it really does."]}, "run_times": {"this_property": ["r²SCAN+U single point with electric field gradients (16 atoms, 108 k-points, spin-polarised): 69 s on 4 vCPUs (Intel Xeon).", "r²SCAN+U single point (16 atoms, 108 k-points, spin-polarised): 73 s on 4 vCPUs (Intel Xeon).", "Together these used 9.5 vCPU-minutes."]}}